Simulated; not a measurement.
{"formula": "Zr2FeRh", "space_group": "P4/mmm", "property": "Bader charges", "method": {"name": "r²SCAN, with Bader's analysis of the density", "program": "our DFT code", "known_error": "In our tests on over 100 crystals, our DFT code's and VASP's mean charges of an element differed by 0.01 e in the median, and by about 0.3 e at most, in perchlorates, where our DFT code's match a calculation with all the electrons."}, "notes": ["A Bader charge is not an oxidation state: in a salt it's usually smaller, and in an alloy it also counts how the atoms share the space.", "Our own script averages the atoms' charges, and gives any maximum of the density on a bond between two like atoms of a non-metal or metalloid to those atoms.", "Electrons between the atoms, as in an electride, count as an atom's unless the density has a maximum there.", "The remaining notes are on the crystal's structure and ground state.", "r²SCAN puts the magnetic metals Cr, Fe and Co too low in energy beside many of their compounds, so one that has been made can seem unstable, most of all where that element is among its competing phases.", "r²SCAN can give a metal moments that are too large, or that the real one lacks, and can choose the wrong order."], "values": {"mean_charges_e": {"Zr": 1.4, "Fe": -1.04, "Rh": -1.77}, "mean_basin_volumes_Å3": {"Zr": 14.1, "Fe": 17.9, "Rh": 22.3}}, "structure": {"cell": {"a": 4.569, "c": 3.278}, "sites": [["Zr", "2e", 0, 0.5, 0.5], ["Fe", "1a", 0, 0, 0], ["Rh", "1c", 0.5, 0.5, 0]], "relaxed_in": "r²SCAN", "starting_structure": "a calculated one from the Alexandria database"}, "ground_state": {"method": "r²SCAN", "program": "our DFT code", "energy_above_hull_meV_per_atom": 69, "magnetic_order": "antiferromagnetic"}, "run_times": {"this_property": ["Our DFT code, r²SCAN single point with Bader charges (8 atoms, 648 k-points, spin-polarised): 81 s on 4 vCPUs (Intel Xeon)."]}}